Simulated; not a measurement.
{"formula": "NbIr4Zn3", "space_group": "P4/mmm", "property": "electric field gradients and quadrupole couplings", "method": {"name": "r²SCAN", "program": "dft", "known_error": "These runs use's own PAW data, which differ from the ground state's."}, "notes": ["The gradients are for atoms at rest. Vzz is the tensor's principal value of largest size. A coupling is the size of eQVzz/h, for the isotope's tabulated quadrupole moment Q (Stone, IAEA, INDC(NDS)-0833, 2021). A site's number counts its element's sites in the structure's order.", "Spin–orbit coupling is left out, which can move the gradients at and beside Ir. In our tests it moved some heavy elements' by next to nothing, and Bi's in Bi₂Se₃ by over half."], "caution": "Some of these results are doubtful; see the notes after them.", "structure": {"cell": {"a": 4.296, "c": 6.142}, "sites": [["Nb", "1a", 0, 0, 0], ["Ir", "4i", 0, 0.5, 0.2559], ["Zn", "1b", 0, 0, 0.5], ["Zn", "1c", 0.5, 0.5, 0], ["Zn", "1d", 0.5, 0.5, 0.5]], "relaxed_in": "r²SCAN", "starting_structure": "a calculated one from the Alexandria database"}, "values": {"sites": {"Nb": {"Vzz_1e21_V_per_m2": -0.63, "asymmetry": 0.0, "isotope": "93Nb", "quadrupole_coupling_size_MHz": 4.91, "highest_NQR_line_MHz": 0.819}, "Ir": {"Vzz_1e21_V_per_m2": -3.75, "asymmetry": 0.29, "Vzz_axis": "at right angles to c", "isotope": "191Ir", "quadrupole_coupling_size_MHz": 73.9, "highest_NQR_line_MHz": 37.5}, "Zn1": {"Vzz_1e21_V_per_m2": -1.19, "asymmetry": 0.0, "isotope": "67Zn", "quadrupole_coupling_size_MHz": 3.51, "highest_NQR_line_MHz": 1.05}, "Zn2": {"Vzz_1e21_V_per_m2": 0.86, "asymmetry": 0.0, "isotope": "67Zn", "quadrupole_coupling_size_MHz": 2.53, "highest_NQR_line_MHz": 0.76}, "Zn3": {"Vzz_1e21_V_per_m2": -0.15, "asymmetry": 0.0, "isotope": "67Zn", "quadrupole_coupling_size_MHz": 0.448, "highest_NQR_line_MHz": 0.134}}}, "ground_state": {"method": "r²SCAN", "program": "dft", "energy_above_hull_meV_per_atom": 50, "magnetic_order": "none"}, "notes_on_the_results": {"notes": ["At Ir, a coarser mesh of k-points changes the gradient by 9%.", "By Löwdin's projections in the DFT code, Ir's d orbitals hold 8.27 electrons, and dxy + dx²−y² − (dxz + dyz)/2 − dz² is −0.11, with z along the axis of Vzz. These counts move charge from anions to cations, so they compare only between sites with like neighbours, and to about 0.03 electron. A positive imbalance makes Vzz more positive, but uneven p orbitals, which aren't counted, often outweigh it.", "The gradient at Ir is less sure than the known error says.", "At Nb, Zn1, Zn2 and Zn3, a coarser mesh of k-points may change the gradient by up to a quarter, or by 0.04 × 10²¹ V/m² where it is small."]}, "run_times": {"this_property": ["r²SCAN single point with electric field gradients (8 atoms, 3,528 k-points): 3.4 min on 4 vCPUs (Intel Xeon).", "r²SCAN single point with electric field gradients on a coarser k-mesh as a check (8 atoms, 1,694 k-points): 43 s on 4 vCPUs (Intel Xeon).", "r²SCAN single point (8 atoms, 768 k-points): 29 s on 4 vCPUs (Intel Xeon).", "Together these used 19 vCPU-minutes."]}}